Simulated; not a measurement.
{"formula": "Ba2InSbSe5", "space_group": "Cmc2_1", "property": "piezoelectric response", "method": {"name": "r²SCAN+rVV10, from the Berry phases and stresses of strained cells, the Born charges and the vibrations at Γ, at 0 K, with the response to a field in r²SCAN", "program": "dft", "known_error": "In our tests of r²SCAN on three crystals like wurtzite, d₃₃ was 2 to 20% from the measured one, and a soft crystal's coefficients, or those whose electrons' and atoms' parts largely cancel, can be much further off."}, "notes": ["The values leave out spin–orbit coupling.", "The remaining notes are on the crystal's structure and ground state.", "Without spin–orbit coupling, a narrow gap in r²SCAN+rVV10 of a compound of Sb, Te, Hg or Tl can be too wide as well as too narrow."], "values": {"largest_longitudinal_e_C_per_m2": null, "largest_longitudinal_d_pC_per_N": null, "largest_shear_d_pC_per_N": null, "size_of_hydrostatic_d_pC_per_N": null, "largest_longitudinal_g_mV_m_per_N": null, "largest_thickness_coupling_k2_percent": null, "largest_shear_thickness_coupling_k2_percent": null, "largest_clamped_film_e31f_C_per_m2": null, "largest_harvesting_figure_GPa": null, "e_C_per_m2": null, "d_pC_per_N": null}, "structure": {"cell": {"a": 4.304, "b": 19.022, "c": 13.157}, "sites": [["Ba", "4a", 0, 0.1134, 0], ["Ba", "4a", 0, 0.1297, 0.3788], ["In", "4a", 0, 0.4393, 0.2418], ["Sb", "4a", 0, 0.218, 0.6658], ["Se", "4a", 0, 0.0439, 0.6306], ["Se", "4a", 0, 0.2836, 0.0252], ["Se", "4a", 0, 0.3104, 0.3213], ["Se", "4a", 0, 0.3545, 0.687], ["Se", "4a", 0, 0.4963, 0.9121]], "relaxed_in": "r²SCAN+rVV10", "starting_structure": "a measured one from the Crystallography Open Database"}, "ground_state": {"method": "r²SCAN+rVV10", "program": "dft", "energy_above_hull_meV_per_atom": 0, "magnetic_order": "none"}, "notes_on_the_results": {"notes": ["No reliable coefficients were found. A vibration at Γ is imaginary, at 34i cm⁻¹, so in r²SCAN+rVV10 the crystal would distort, unless zero-point motion or heat holds it. The response to a strain is given only at a minimum. That vibration's kinetic energy is 66% Sb and 33% Se. Moving the atoms along the vibration at 34i cm⁻¹ would lower the space group to Cc."]}, "run_times": {"this_property": ["r²SCAN+rVV10 finite-difference Γ-point phonons with their ground state (18 atoms, 40 k-points): 5.5 min on 16 vCPUs (AMD EPYC).", "r²SCAN DFPT permittivity and Born charges with their ground state (18 atoms, 40 k-points, further k-points of its own for the field's response): 2.2 min on 16 vCPUs (AMD EPYC).", "Together these used 2.0 vCPU-hours."]}}